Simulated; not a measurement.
{"formula": "ZrRuP", "space_group": "Pnma", "property": "phonon spectrum", "method": {"name": "harmonic phonons by finite displacements in r²SCAN", "program": "The DFT code for the forces and phonopy 4.13 for the interpolation, with our own scripts for the force constants and sums", "known_error": "In our tests on crystals that r²SCAN makes metals without moments, the entropy at 298 K was typically 2% from the measured one and at worst 13% too low (13 crystals), the highest optical frequency at Γ, without any longitudinal shift, typically 4% and at worst 14% (14), and the zone's boundary wasn't tested."}, "notes": ["The force constants are from frozen waves at 10 distinct wavevectors, on a superlattice that is at least 12 Å across.", "The electrons are smeared by 0.15 eV, which weakens any anomaly that comes from the Fermi surface.", "The sums over the modes are given whether or not the crystal survives to each temperature, and leave out anharmonicity, thermal expansion and the electrons' part.", "The k-points can move a metal's low modes far: in our tests a denser mesh raised one by half in one metal, and made a large imaginary one real in another.", "An instability that the Fermi surface causes between the calculated wavevectors could be missed, as could a weak one to a uniform strain.", "The Debye temperature is that of a Debye spectrum with the same mean frequency, and can lie far from the usual one, which rests on the sound waves.", "The dispersion's lines are in the reciprocal axes of the conventional cell, and run from Γ up to the wave that doubles the primitive cell. A point with * is interpolated, which is least sure for the lowest branches, and can make a real mode imaginary.", "Wavevectors q are in the reciprocal axes of the conventional cell."], "caution": "The crystal's structure or ground state is in some doubt; see the notes after the results.", "structure": {"cell": {"a": 6.452, "b": 3.88, "c": 7.314}, "sites": [["Zr", "4c", 0.0214, 0.25, 0.1821], ["Ru", "4c", 0.1505, 0.25, 0.5608], ["P", "4c", 0.2758, 0.25, 0.8796]], "relaxed_in": "r²SCAN", "starting_structure": "a calculated one from the Materials Project"}, "values": {"has_imaginary_modes": false, "highest_frequency_cm-1": 396, "optical_frequencies_at_gamma_cm-1": [127, 130, 140, 144, 146, 149, 152, 155, 164, 166, 174, 175, 175, 188, 191, 192, 195, 196, 196, 220, 222, 301, 311, 314, 316, 321, 331, 342, 353, 356, 360, 362, 381], "frequencies_at_zone_boundary_cm-1": {"q = (0, 0, 1/2)": [85, 85, 86, 86, 134, 134, 142, 142, 153, 153, 154, 154, 163, 163, 174, 174, 181, 181, 183, 183, 205, 205, 213, 213, 306, 306, 316, 316, 328, 328, 348, 348, 353, 353, 373, 373], "q = (1/2, 0, 1/2)": [91, 91, 103, 103, 122, 122, 136, 136, 139, 139, 149, 149, 172, 172, 174, 174, 184, 184, 191, 191, 200, 200, 212, 212, 294, 294, 307, 307, 329, 329, 343, 343, 362, 362, 366, 366], "q = (1/2, 0, 0)": [92, 92, 92, 92, 105, 105, 143, 143, 149, 149, 154, 154, 165, 165, 166, 166, 186, 186, 198, 198, 207, 207, 217, 217, 291, 291, 314, 314, 315, 315, 359, 359, 359, 359, 370, 370], "q = (0, 1/2, 0)": [100, 100, 112, 112, 125, 125, 138, 138, 142, 142, 158, 158, 168, 168, 168, 168, 189, 189, 195, 195, 210, 210, 211, 211, 307, 307, 311, 311, 319, 319, 331, 331, 377, 377, 391, 391], "q = (1/2, 1/2, 1/2)": [106, 106, 106, 106, 138, 138, 138, 138, 150, 150, 150, 150, 170, 170, 170, 170, 182, 182, 182, 182, 211, 211, 211, 211, 302, 302, 302, 302, 327, 327, 327, 327, 384, 384, 384, 384], "q = (1/2, 1/2, 0)": [107, 107, 107, 107, 136, 136, 136, 136, 152, 152, 152, 152, 164, 164, 164, 164, 180, 180, 180, 180, 210, 210, 210, 210, 301, 301, 301, 301, 328, 328, 328, 328, 382, 382, 382, 382], "q = (0, 1/2, 1/2)": [110, 110, 115, 115, 127, 127, 140, 140, 141, 141, 159, 159, 167, 167, 168, 168, 184, 184, 191, 191, 202, 202, 213, 213, 311, 311, 313, 313, 326, 326, 328, 328, 375, 375, 396, 396]}, "dispersion_cm-1": {"(ζ, 0, 0)": {"ζ = 0": [0, 0, 0, 127, 130, 140, 144, 146, 149, 152, 155, 164, 166, 174, 175, 175, 188, 191, 192, 195, 196, 196, 220, 222, 301, 311, 314, 316, 321, 331, 342, 353, 356, 360, 362, 381], "ζ = 1/4*": [49, 49, 79, 112, 120, 126, 137, 142, 150, 151, 152, 155, 165, 168, 171, 179, 187, 190, 191, 201, 203, 205, 214, 223, 298, 300, 306, 318, 320, 323, 349, 356, 360, 360, 362, 378], "ζ = 1/2": [92, 92, 92, 92, 105, 105, 143, 143, 149, 149, 154, 154, 165, 165, 166, 166, 186, 186, 198, 198, 207, 207, 217, 217, 291, 291, 314, 314, 315, 315, 359, 359, 359, 359, 370, 370]}, "(0, ζ, 0)": {"ζ = 0": [0, 0, 0, 127, 130, 140, 144, 146, 149, 152, 155, 164, 166, 174, 175, 175, 188, 191, 192, 195, 196, 196, 220, 222, 301, 311, 314, 316, 321, 331, 342, 353, 356, 360, 362, 381], "ζ = 1/4*": [77, 84, 113, 117, 121, 131, 138, 142, 144, 146, 147, 157, 159, 169, 174, 176, 183, 195, 195, 198, 199, 200, 205, 207, 304, 309, 312, 313, 323, 326, 332, 346, 373, 375, 378, 381], "ζ = 1/2": [100, 100, 112, 112, 125, 125, 138, 138, 142, 142, 158, 158, 168, 168, 168, 168, 189, 189, 195, 195, 210, 210, 211, 211, 307, 307, 311, 311, 319, 319, 331, 331, 377, 377, 391, 391]}, "(0, 0, ζ)": {"ζ = 0": [0, 0, 0, 127, 130, 140, 144, 146, 149, 152, 155, 164, 166, 174, 175, 175, 188, 191, 192, 195, 196, 196, 220, 222, 301, 311, 314, 316, 321, 331, 342, 353, 356, 360, 362, 381], "ζ = 1/4*": [45, 45, 73, 115, 122, 130, 142, 143, 148, 160, 160, 164, 166, 173, 177, 178, 179, 184, 187, 190, 198, 198, 218, 219, 304, 307, 311, 320, 323, 330, 344, 352, 355, 356, 366, 379], "ζ = 1/2": [85, 85, 86, 86, 134, 134, 142, 142, 153, 153, 154, 154, 163, 163, 174, 174, 181, 181, 183, 183, 205, 205, 213, 213, 306, 306, 316, 316, 328, 328, 348, 348, 353, 353, 373, 373]}}, "density_of_states": {"bin_width_cm-1": 20, "percent_of_modes": [0, 0, 0, 1, 4, 6, 9, 13, 11, 12, 10, 0, 0, 0, 2, 10, 8, 3, 7, 3]}, "mean_frequency_cm-1": 218, "mean_frequency_by_element_cm-1": {"Zr": 170, "Ru": 169, "P": 314}, "debye_temperature_of_the_mean_frequency_K": 417, "widest_gap_cm-1": 67, "branch_groups": [{"branches": 24, "range_cm-1": [0, 224], "kinetic_energy_percent": {"Ru": 47, "Zr": 47}}, {"branches": 12, "range_cm-1": [291, 396], "kinetic_energy_percent": {"P": 88}}], "zero_point_energy_meV_per_atom": 40.5, "vibrational_free_energy_meV_per_atom": {"50 K": 40, "100 K": 38, "200 K": 24, "298 K": 1, "600 K": -113, "1000 K": -323}, "vibrational_entropy_J_per_K_mol_atoms": {"50 K": 1.5, "100 K": 7.2, "200 K": 18.8, "298 K": 27.3, "600 K": 43.8, "1000 K": 56.4}, "isochoric_heat_capacity_J_per_K_mol_atoms": {"50 K": 4.3, "100 K": 12.6, "200 K": 20.1, "298 K": 22.5, "600 K": 24.3, "1000 K": 24.7}, "isochoric_specific_heat_at_298_K_J_per_g_K": 0.302, "mean_on_site_force_constant_N_per_m": {"Zr": 172, "Ru": 189, "P": 189}, "rms_displacement_along_one_axis_at_298_K_Å": {"Zr": 0.063, "Ru": 0.061, "P": 0.065}, "rms_displacement_along_one_axis_at_0_K_Å": {"Zr": 0.035, "Ru": 0.033, "P": 0.044}, "rms_displacement_by_axis_at_298_K_Å": {"Zr": {"a": 0.06, "b": 0.071, "c": 0.058}, "Ru": {"a": 0.063, "b": 0.057, "c": 0.063}, "P": {"a": 0.064, "b": 0.061, "c": 0.07}}}, "measured": ["Measured: Debye temperature 454 K (calorimetric, low-temperature specific heat)."], "ground_state": {"method": "r²SCAN", "program": "dft", "energy_above_hull_meV_per_atom": 0, "magnetic_order": "none"}, "notes_on_the_results": {"notes": ["The zone's boundary is listed only where a wave doubles the cell. The softest mode there has 52% of its kinetic energy on Ru, 35% on Zr and 12% on P, and moves the atoms mostly along b. Ru moves furthest.", "The remaining notes are on the crystal's structure and ground state.", "Learned potentials relaxed some other structures of this formula and put them higher, and DFT didn't calculate them, so one may still be lower."]}, "run_times": {"this_property": ["r²SCAN single point, 69 runs: from 17 s (12 atoms, 512 k-points) to 3.4 min (48 atoms, 128 k-points) on 16 vCPUs, summing to 1.7 h.", "phonopy, phonon spectrum and thermal properties from given force constants (12 atoms): 2 s on 4 vCPUs (AMD EPYC).", "phonopy, phonon density of states from given force constants (12 atoms): 2 s on 4 vCPUs (AMD EPYC).", "phonopy, phonon dispersion from given force constants (12 atoms): 2 s on 4 vCPUs (AMD EPYC).", "Together these used 27 vCPU-hours."]}}